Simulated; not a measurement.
{"formula": "Ni3Sn4", "space_group": "C2/m", "property": "the elastic constants, and the bulk, shear and Young's moduli", "method": {"name": "small strains, starting from the crystal as relaxed in vdW-DF3-opt2", "program": "VASP 6.6.1", "run_in": "vdW-DF3-opt2", "as_run": ["VASP strained the relaxed crystal, in vdW-DF3-opt2."], "in_general": "The cell is strained slightly along each independent direction, its atoms are relaxed, and the elastic constants are read from the stresses, in the ground state's own method and magnetic order. The moduli are Hill's means for a dense polycrystal at 0 K. They say how a perfect crystal gives at first, and nothing of when it yields or breaks. Our DFT code, VASP or ABINIT gives the forces and stresses, and our own scripts fit the constants to them. Outside our DFT code they also relax the atoms, and they correct VASP's stress for its cutoff."}, "notes": ["VASP strained the relaxed crystal, in vdW-DF3-opt2."], "structure": {"cell": {"a": 12.234, "b": 4.057, "c": 5.237, "beta": 104.89}, "sites": [["Ni", "2a", 0, 0, 0], ["Ni", "4i", 0.2162, 0, 0.3356], ["Sn", "4i", 0.1715, 0, 0.8123], ["Sn", "4i", 0.4276, 0, 0.6869]], "relaxed_in": "vdW-DF3-opt2", "starting_structure": "a measured one from the Crystallography Open Database"}, "values": {"bulk_modulus_in_GPa": 104, "shear_modulus_in_GPa": 50, "Young's_modulus_in_GPa": 128}, "notes_on_the_results": {"notes": ["Elastic constants in GPa (atoms relaxed under strains of about 2%, x along a and y in the plane of a and b): C₁₁ = 184, C₁₂ = 68.8, C₁₃ = 63.9, C₂₂ = 159, C₂₃ = 84.1, C₃₃ = 169, C₄₄ = 62.5, C₅₅ = 49.3, C₆₆ = 48.1, C₁₅ = −24.4, C₂₅ = 6.7, C₃₅ = −5.8, C₄₆ = 9.4.", "A polycrystal, by Hill's mean: bulk modulus 104 GPa, shear modulus 49.6 GPa, Young's modulus 128 GPa, Poisson's ratio 0.29."]}, "run_times": {"this_calculation": ["The learned potential PET-OMat, finite-difference Hessian to precondition DFT's relaxation, 8 runs (7 atoms): 7 to 8 s each on 4 vCPUs (AMD EPYC), summing to 57 s.", "VASP, vdW-DF3-opt2 relaxation in a fixed cell for the elastic constants, 8 runs (7 atoms, 3,757 k-points): from 73 min (3 steps) to 5.3 h (4 steps) on 16 vCPUs (AMD EPYC), summing to 24 h.", "Together these used 378 vCPU-hours."]}}